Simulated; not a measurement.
{"formula": "HfSe3", "space_group": "P2_1/m", "property": "point defect", "of": {"defect": "N on Se's site", "site": ["Se", "2e", 0.6117, 0.25, 0.8307]}, "method": {"name": "HSE06 supercell at one k-point, with the atoms held where r²SCAN+rVV10 left them after a search in PBEsol, and corrected for its size", "program": "VASP 6.6.1, with our DFT code for the band gap and the permittivities, and pydefect 0.10.1 for the correction", "known_error": "Only two deep acceptors' levels were checked, which were 0.06 and 0.13 eV deeper than measured."}, "notes": ["Only the nearest neighbours are listed, so longer bonds may be left out.", "The remaining notes are on the crystal's structure and ground state.", "With spin–orbit coupling a gap in r²SCAN+rVV10 is usually too narrow, so it needn't be nearer the real one than the gap without."], "caution": "Some of these results are doubtful; see the notes after them.", "values": {"host_band_gap_eV": 0.94, "stable_charges": [1, 0, -1], "transition_levels": [{"charges": "+1/0", "above_valence_band_eV": 0.01, "below_conduction_band_eV": 0.94}, {"charges": "0/-1", "above_valence_band_eV": 0.45, "below_conduction_band_eV": 0.5}]}, "structure": {"cell": {"a": 5.404, "b": 3.726, "c": 9.464, "beta": 97.66}, "sites": [["Hf", "2e", 0.214, 0.25, 0.3435], ["Se", "2e", 0.047, 0.25, 0.8259], ["Se", "2e", 0.6117, 0.25, 0.8307], ["Se", "2e", 0.7372, 0.25, 0.4469]], "relaxed_in": "r²SCAN+rVV10", "starting_structure": "a calculated one from the Materials Project"}, "ground_state": {"method": "r²SCAN+rVV10", "program": "our DFT code", "energy_above_hull_meV_per_atom": 0, "magnetic_order": "none"}, "notes_on_the_results": {"notes": ["Charges from +1 to −1 were calculated, in a supercell of 48 atoms whose images lie 10.3 Å apart. There, at one mean-value k-point, away from Γ, VASP relaxed ten defect structures with PBEsol, and then, with r²SCAN+rVV10, the best at each charge that the defect held. A relaxation stops, often at its first step in the second functional, once it is predicted to gain under 4 meV more in the first or 8 meV in the second, and that gain is counted. One that runs out of steps may have up to 50 meV left. The size correction (after Kumagai and Oba) uses a static permittivity of 6.7 to 16.5 by axis. Of three sites it is on the one that is lowest at a charge of −1, by 0.01 and 0.30 eV in PBEsol. Its other charges were started only there, and on another site its levels may differ.", "VASP then ran HSE06 on three of the defect's structures and on the perfect cell, with the atoms held. Those are the states that were stable in r²SCAN or might become so, and the hybrid hasn't tested any other charge. The valence-band top is the perfect cell's highest level, moved by r²SCAN's step from its k-point to the true top, and the gap of 0.9 eV is HSE06's by our DFT code. These values leave out spin–orbit coupling, which narrows the ground state's gap by 0.11 eV.", "As the Fermi level rises through the gap, the defect's charge goes from +1 to 0, then −1. (+1/0) lies 0.01 eV above the valence-band top and 0.94 eV below the conduction-band bottom. (0/−1) lies 0.45 eV above the valence-band top and 0.50 eV below the conduction-band bottom.", "Counting from the valence-band top, the study from r²SCAN+rVV10's energies, in the same gap, has (0/−1) at 0.38 eV.", "At a charge of −1, it has 1 Se at 1.94 Å and 2 Hf at 2.07 Å, where Se had 1 Se at 2.36 Å and 2 Hf at 2.74 Å, and lies 0.8 Å off the site. At a charge of 0, with one unpaired electron and 77% of the atoms' spin on one N and one Se, it has 1 Se at 1.85 Å and 2 Hf at 2.10 Å, where Se had 1 Se at 2.36 Å and 2 Hf at 2.74 Å, and lies 1.0 Å off the site. At a charge of +1, it has 2 Se at 1.89 to 2.21 Å and 2 Hf at 2.08 Å, where Se had 1 Se at 2.36 Å and 2 Hf at 2.74 Å, and lies 1.7 Å off the site.", "The level (+1/0) lies so near the valence-band top that the charge +1 may not be stable.", "The remaining notes are on the crystal's structure and ground state.", "At its size, the gap in r²SCAN+rVV10 is typically 20 to 40% too narrow, by our tests, and can be under half the real one."]}, "run_times": {"this_property": ["Our DFT code, r²SCAN single point, 2 runs (8 atoms): 7 s (48 k-points) and 14 s (210 k-points) on 4 vCPUs (AMD EPYC).", "Our DFT code, r²SCAN single point with band energies (8 atoms, 126 k-points, bands at 191 k-points): 7 s on 16 vCPUs (AMD EPYC).", "Our DFT code, r²SCAN single point with band energies, 3 runs (8 atoms): from 10 s (126 k-points, bands at 19 k-points) to 12 s (126 k-points, bands at 24 k-points) on 4 vCPUs (AMD EPYC), summing to 33 s.", "Our DFT code, HSE06 single point with band energies (8 atoms, 80 k-points, bands at 4 k-points): 2.0 min on 16 vCPUs (Intel Xeon).", "Our DFT code, r²SCAN DFPT Γ-point phonons, permittivity and Born charges with their ground state (8 atoms, 126 k-points, 840-point k-mesh for the density and further k-points of its own for the field's response): 11 min on 16 vCPUs (AMD EPYC).", "pydefect, finite-size charge corrections, 11 runs: 2 to 3 s each on 4 vCPUs, summing to 25 s.", "Its runs, timed or not, include those on the perfect crystal, and the semilocal search for the defect's structures."]}}